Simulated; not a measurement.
{"step": "Al(CH3)I2* → Al(CH3)I* + I*", "face": "θ-CuAl₂(001)", "about": "Part of a network of reactions for the thermal atomic layer deposition of CuAl2 on itself. The slab was cut from the crystal at rev-vdW-DF2's lattice (a = 6.044, c = 4.870 Å), and is 7.1 Å thick, with its lowest 55% of atoms held and Al outermost. In rev-vdW-DF2 it had the lowest surface energy of 29 endings of 9 low-index faces that aren't polar, each in its smallest cell, at chemical potentials midway between those of the film's equilibria with its two neighbouring solids. In rev-vdW-DF2's tests of this slab with Cl, CO and an adatom, a finer k-mesh than the energies' moved an energy of adsorption by up to 0.07 eV (5.8%), a wider cell (where the site was the same) by 0.02 eV (1.8%), and more held layers by 0.10 eV (8.0%), where the percentages are of those energies' mean size. The film is taken to be this form of the crystal, though it may grow in another, or be amorphous.", "method": "Plane-wave PAW DFT in our DFT code. rev-vdW-DF2 made the structures and vibrations, from starts that learned potentials proposed, and r²SCAN+rVV10, optB88-vdW and RPBE are single points on those structures. optB88-vdW is close kin to rev-vdW-DF2, so their agreement shows little, and RPBE has no dispersion, so it binds large fragments too weakly. A star marks what is adsorbed. Each fragment is alone in its cell on a clean face, where a film that grows is crowded and rough. Energies are electronic, with no zero-point energy unless they say so. The slab is Al64Cu24, with its lowest 48 atoms held, in a cell of 1.46 nm² by 25 Å, with a dipole correction. Its k-mesh is 3×3 for structures and 3×3 for energies, which are extrapolated from a Gaussian smearing of 0.2 eV. Each energy had a search for lower electronic states. rev-vdW-DF2's also tested for a magnet, and the other methods have spin only where it found one. Wavenumbers are with the slab held still, so by the reduced mass the stretch of a bond to one of its atoms is too low, by up to about half where that atom is much the lighter. Reactants and products are each at their lowest found, and apart, from runs that aren't among those timed here. Free molecules and solids were relaxed in rev-vdW-DF2 too, in cells and meshes of their own, and each method has one cutoff for them and the slab. Atoms count as bonded within 1.22 times the sum of their covalent radii plus 0.1 Å, and hollows of different stacking aren't told apart.", "search": "The learned potential PET-MAD began 18 scans and 40 guesses with the bonds half made, and refined the lowest, which it also tried at 24 other places. Another learned potential climbed from 32 copies of the lowest tops. DFT tried 3 of the lowest paths, and a lower one may exist. Moves between sites and conformers are taken to be faster than the step. One calculator jumped between all these structures, which is the likely cause of any warning on its trajectory's energy.", "known_errors": ["Against 15 barriers of small molecules on Ru, Rh, Ir and NiAl, derived from measurements (three are those of functionals that match molecular beams, one of them RPBE), the mean absolute error was 0.41 eV (46% of the mean size) in rev-vdW-DF2, 0.50 (55%) in r²SCAN+rVV10, 0.35 (39%) in optB88-vdW and 0.16 (18%) in RPBE. On average rev-vdW-DF2 put the 7 from the gas 0.56 eV (77%) too low, the 5 splittings on the surface 0.29 eV (31%) too low and the 3 recombinations 0.28 eV (22%) too high. In rev-vdW-DF2, 29 differences between them of over 0.2 eV (0.87 on average) were 58% off, and 86% had the right sign. So rev-vdW-DF2 missed our pass mark (0.2 eV and 25%, with differences under 50% off and 85% right in sign). RPBE met it. Trends between faces are barely tested. No measured case had a halogen, a precursor or a large ligand, or was on Mo or a silicide.", "In all 26 whole reactions that were checked against tabulated enthalpies (of metal halides, carbonyls and RuO₄), all four methods put the way from the gaseous precursor to the film too far uphill, by a mean 1.6 to 1.9 eV a molecule (47% to 57% of the mean size). Their spread doesn't show this error, and how it's shared among the steps is unknown.", "A random 162 steps were searched again on PET-MAD alone, about three times as hard and from another seed. In rev-vdW-DF2 its top was over 0.1 eV lower (about 14% of a typical barrier) in 24, and that much higher in 11. Only 10 of the lower ones were converged saddles that lead to the products, and those were at most 0.5 eV lower.", "As a test of the program alone, VASP made r²SCAN+rVV10 single points on the same structures for 1099 steps of smaller fragments without spin. Its barriers differed from our DFT code's by a mean 0.004 eV (0.6% of their mean size), and by at most 0.03."], "outcome": "The top is a saddle that was converged on DFT's forces, with a negative curvature along its mode. DFT relaxations from its two sides gave the structures before and after it. Those could stop at 0.05 eV/Å, so either may be a shelf and no true minimum.", "top_above_the_reactants_eV": {"rev-vdW-DF2": 0.2, "r²SCAN+rVV10": 0.24, "optB88-vdW": 0.22, "RPBE": 0.22, "range": "0.04 eV, 18% of their mean size (0.04 eV without RPBE)"}, "top_above_the_free_molecule_eV": {"rev-vdW-DF2": -1.74, "r²SCAN+rVV10": -1.67, "optB88-vdW": -1.82, "RPBE": -0.9, "range": "0.92 eV, 60% of their mean size (0.15 eV without RPBE)", "signs": "agree"}, "reaction_energy_eV": {"rev-vdW-DF2": 0.05, "r²SCAN+rVV10": -0.11, "optB88-vdW": 0.07, "RPBE": 0.06, "range": "0.18 eV, of values near zero (0.18 eV without RPBE)", "signs": "differ"}, "rates": {"about": "By transition-state theory, at kT/h over the highest in free energy of the top and the two sides, with no tunnelling, diffusion or count of equivalent paths. Where two fragments meet, a constant is per site, and is to be multiplied by both coverages. The adsorbate's atoms vibrate harmonically on a rigid slab, with imaginary modes and those under 50 cm⁻¹ raised to that, which understates the entropy of what is loosely bound.", "°C": [200, 300, 400], "forward": {"rev-vdW-DF2_zero_point_change_to_the_top_eV": -0.02, "rev-vdW-DF2_prefactor_over_the_top_at_300_°C_per_s": "5.2e+12", "log10_rate_constant_per_s": {"rev-vdW-DF2": [10.7, 11.1, 11.4], "r²SCAN+rVV10": [10.3, 10.8, 11.1], "optB88-vdW": [10.5, 10.9, 11.2], "RPBE": [10.5, 10.9, 11.2], "range": [0.4, 0.3, 0.3], "range_without_RPBE": [0.4, 0.3, 0.3]}}, "backward": {"rev-vdW-DF2_zero_point_change_to_the_top_eV": -0.01, "rev-vdW-DF2_prefactor_over_the_top_at_300_°C_per_s": "3.0e+12", "log10_rate_constant_per_s": {"rev-vdW-DF2": [11.0, 11.2, 11.4], "r²SCAN+rVV10": [8.9, 9.5, 10.0], "optB88-vdW": [11.0, 11.3, 11.5], "RPBE": [10.9, 11.2, 11.4], "range": [2.1, 1.8, 1.5], "range_without_RPBE": [2.1, 1.8, 1.5]}}, "from_the_gas": {"about": "Of an ideal gas that is trapped at every collision, and then either leaves or takes this step, on 15 sites a nm².", "collisions_per_site_and_s_at_10_Pa": [4700.0, 4300.0, 3900.0], "log10_chance_per_collision": {"rev-vdW-DF2": [0.0, 0.0, 0.0], "r²SCAN+rVV10": [0.0, 0.0, 0.0], "optB88-vdW": [0.0, 0.0, 0.0], "RPBE": [0.0, 0.0, 0.0], "range": [0.0, 0.0, 0.0], "range_without_RPBE": [0.0, 0.0, 0.0]}}}, "in_rev-vdW-DF2": {"apart": {"Al(CH3)I2*": "Al to 1 Al; I to 1 Al (×2)", "Al(CH3)I*": "Al to 2 Al; I to 1 Al", "I*": "I to 2 Al"}, "along_the_path": {"before": {"eV_against_the_top_on_the_structures_mesh": -0.2, "parting_Al1–I6_Å": 2.76, "bonded": "Al to 1 Al; I to 1 Al (×2)"}, "top": {"eV_against_the_top_on_the_structures_mesh": 0.0, "parting_Al1–I6_Å": 3.5, "bonded": "Al to 3 Al; I to 1 Al (×2)"}, "after": {"eV_against_the_top_on_the_structures_mesh": -0.03, "parting_Al1–I6_Å": 4.2, "bonded": "Al to 3 Al; I to 1 Al (×2)"}}, "at_the_top": {"bonds_to_the_slab_Å": {"Al1–Al(s)": [2.56, 3.05, 3.12], "I6–Al(s)": [2.67], "I7–Al(s)": [2.81]}, "own_bonds_Å": {"Al1–C2": 1.97, "C2–H3": 1.1, "C2–H4": 1.1, "C2–H5": 1.1, "Al1–I7": 2.72}, "bader_charge_e": -1.16, "bader_charges_e": {"Al1": 0.98, "C2": -0.72, "H3": 0.0, "H4": 0.01, "H5": 0.01, "I6": -0.7, "I7": -0.74}, "work_function_eV": {"clean": 4.06, "with_it": 4.42}, "largest_move_of_a_slab_atom_Å": 0.4, "wavenumbers_cm-1": "60i 22 32 37 49 75 84 100 104 113 167 253 609 611 650 1160 1392 1393 2930 3008 3014", "structure_Å": "Al1 0.00 0.00 2.38; C2 -0.83 0.89 3.93; H3 -1.85 1.21 3.69; H4 -0.87 0.20 4.79; H5 -0.25 1.78 4.24; I6 -0.32 -3.44 2.92; I7 2.64 -0.36 2.94; Al(s) 2.21 -0.01 0.18; Al(s) -0.85 -0.95 0.16; Al(s) 0.30 1.89 0.01; Al(s) 0.11 -3.93 0.34"}}, "notes": ["No barrier was sought between the gas and its adsorbed state."], "run_times": ["a search for a fragment's poses with the learned potential PET-MAD (95 atoms): 496 s on 16 vCPUs (AMD EPYC).", "a search for a step's saddles with the learned potential PET-MAD (95 atoms): 818 s on 16 vCPUs (AMD EPYC).", "rev-vdW-DF2 search for a saddle and its ends in our DFT code, with the learned potential PET-MAD choosing the steps (95 atoms): 1,332 s on 16 vCPUs (AMD EPYC).", "rev-vdW-DF2 relaxation of a slab in our DFT code (88 atoms): 45 s on 16 vCPUs (AMD EPYC).", "rev-vdW-DF2 single point on a slab in our DFT code, with a search for lower electronic states, 3 runs (88 to 95 atoms): 29 to 427 s each on 16 vCPUs (AMD EPYC).", "r²SCAN+rVV10 single point on a slab in our DFT code, with a search for lower electronic states, 2 runs (88 to 95 atoms): 112 to 222 s each on 16 vCPUs (AMD EPYC).", "optB88-vdW single point on a slab in our DFT code, with a search for lower electronic states, 2 runs (88 to 95 atoms): 32 to 72 s each on 16 vCPUs (AMD EPYC).", "RPBE single point on a slab in our DFT code, with a search for lower electronic states, 2 runs (88 to 95 atoms): 34 to 55 s each on 16 vCPUs (AMD EPYC).", "searches for saddles and their ends with a learned potential, and not DFT (95 atoms): 13 s on one shared H100.", "rev-vdW-DF2 force constants of an adsorbate by finite differences in our DFT code, 2 runs (95 atoms): 483 to 903 s each on 16 vCPUs (AMD EPYC)."]}